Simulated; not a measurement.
{"formula": "Na3Sc3ZrS8", "space_group": "R-3m", "property": "Bader charges", "method": {"name": "r²SCAN, with Bader's analysis of the density", "program": "our DFT code", "known_error": "In our tests on over 100 crystals, our DFT code's and VASP's mean charges of an element differed by 0.01 e in the median, and by about 0.3 e at most, in perchlorates, where our DFT code's match a calculation with all the electrons."}, "notes": ["Sites are numbered by element in the order of the structure's list, and are given only where an element's atoms differ by 0.05 e or more.", "A Bader charge is not an oxidation state: in a salt it's usually smaller, and in an alloy it also counts how the atoms share the space.", "Our own script averages the atoms' charges, and gives any maximum of the density on a bond between two like atoms of a non-metal or metalloid to those atoms.", "The remaining notes are on the crystal's structure and ground state.", "The gap in r²SCAN is typically 20 to 30% too narrow, by our tests."], "values": {"mean_charges_e": {"Na": 0.87, "Sc": 1.89, "Zr": 2.23, "S": -1.31}, "charges_of_unlike_sites_e": {"S1": -1.37, "S2": -1.29}, "mean_basin_volumes_Å3": {"Na": 9.2, "Sc": 10.1, "Zr": 12.3, "S": 31.3}}, "structure": {"cell": {"a": 7.475, "c": 19.931}, "sites": [["Na", "9d", 0.5, 0, 0.5], ["Sc", "9e", 0.5, 0, 0], ["Zr", "3a", 0, 0, 0], ["S", "6c", 0, 0, 0.2613], ["S", "18h", 0.1658, 0.8342, 0.0716]], "relaxed_in": "r²SCAN", "starting_structure": "a calculated one from the Alexandria database"}, "ground_state": {"method": "r²SCAN", "program": "our DFT code", "energy_above_hull_meV_per_atom": 0, "magnetic_order": "none"}, "run_times": {"this_property": ["Our DFT code, r²SCAN single point with Bader charges (15 atoms, 5×5×5 k-mesh): 13 s on 4 vCPUs (Intel Xeon)."]}}